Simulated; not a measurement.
{"formula": "K2TcBr6", "space_group": "Fm-3m", "property": "electric field gradients and quadrupole couplings", "method": {"name": "r²SCAN+rVV10", "program": "dft", "known_error": "In our tests on 74 crystals, none a known magnet or with a U, 83 quadrupole couplings lay typically 10% from the measured ones, but small ones can be far off, and in four salts with nearly degenerate d orbitals Fe's Mössbauer splittings were mostly 1.6 to 3 times too large."}, "notes": ["The gradients are for atoms at rest. Vzz is the tensor's principal value of largest size. A coupling is the size of eQVzz/h, for the isotope's tabulated quadrupole moment Q (Stone, IAEA, INDC(NDS)-0833, 2021).", "The gradients are those of the magnetic state, whose order, uneven filling of the orbitals or slight distortion can give a site a gradient or an asymmetry that the structure's symmetry forbids. Where it makes a site's atoms differ, the largest is given. An NQR line leaves out the hyperfine field of that order, which would split it.", "The remaining notes are on the crystal's structure and ground state.", "Without a U, the gap in r²SCAN+rVV10 of a compound with moments on an open d shell can be several times too narrow.", "r²SCAN+rVV10 can choose the wrong magnetic order, or give one to a crystal that really has none."], "values": {"sites": {"K": {"Vzz_1e21_V_per_m2": 0.0}, "Tc": {"Vzz_1e21_V_per_m2": -0.029, "asymmetry": 0.0, "isotope": "99Tc", "quadrupole_coupling_size_MHz": 0.091, "highest_NQR_line_MHz": 0.015}, "Br": {"Vzz_1e21_V_per_m2": 30.4, "asymmetry": 0.01, "Vzz_axis": "along ⟨100⟩ (towards a neighbouring Tc)", "isotope": "79Br", "quadrupole_coupling_size_MHz": 227, "highest_NQR_line_MHz": 114}}}, "structure": {"cell": {"a": 10.281}, "sites": [["K", "8c", 0.25, 0.25, 0.25], ["Tc", "4a", 0, 0, 0], ["Br", "24e", 0.2444, 0, 0]], "relaxed_in": "r²SCAN+rVV10", "starting_structure": "a calculated one from the Materials Project"}, "ground_state": {"method": "r²SCAN+rVV10", "program": "dft", "energy_above_hull_meV_per_atom": 6, "magnetic_order": "antiferromagnetic"}, "notes_on_the_results": {"notes": ["Among the atoms of Br, Vzz lies along 3 different directions.", "By Löwdin's projections, Br's p orbital along the axis of Vzz holds 1.62 electrons, and the two across it 1.91 each on average. These counts move charge from anions to cations, so they compare only between sites with like neighbours, and to about 0.03 electron. In our tests such counts followed large changes of a gradient, but not always those of about 10%.", "The remaining notes are on the crystal's structure and ground state.", "The crystal lies 6 meV per atom above another structure of this formula, one built by analogy with a form of K₂TcI₆, in space group P2_1/c."]}, "run_times": {"this_property": ["r²SCAN+rVV10 single point with electric field gradients (18 atoms, 108 k-points, spin-polarised): 11 s on 16 vCPUs (AMD EPYC).", "r²SCAN+rVV10 single point (18 atoms, 108 k-points, spin-polarised): 45 s on 16 vCPUs (Intel Xeon).", "Together these used 15 vCPU-minutes."]}}